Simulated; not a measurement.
{"formula": "InVTe3", "space_group": "P2_1/m", "property": "Bader charges", "method": {"name": "r²SCAN+rVV10, with Bader's analysis of the density", "program": "our DFT code", "known_error": "In our tests on over 100 crystals, our DFT code's and VASP's mean charges of an element differed by 0.01 e in the median, and by about 0.3 e at most, in perchlorates, where our DFT code's match a calculation with all the electrons."}, "notes": ["Sites are numbered by element in the order of the structure's list, and are given only where an element's atoms differ by 0.05 e or more.", "A Bader charge is not an oxidation state: in a salt it's usually smaller, and in an alloy it also counts how the atoms share the space.", "Our own script averages the atoms' charges, and gives any maximum of the density on a bond between two like atoms of a non-metal or metalloid to those atoms.", "The values leave out spin–orbit coupling.", "The remaining notes are on the crystal's structure and ground state.", "Without a U, the gap in r²SCAN+rVV10 of a compound with moments on an open d shell can be several times too narrow.", "r²SCAN+rVV10 can choose the wrong magnetic order, or give one to a crystal that really has none."], "values": {"mean_charges_e": {"In": 0.8, "V": 1.15, "Te": -0.65}, "charges_of_unlike_sites_e": {"Te1": -0.57, "Te2": -0.64, "Te3": -0.73}, "mean_basin_volumes_Å3": {"In": 22.8, "V": 12.5, "Te": 36.8}}, "structure": {"cell": {"a": 7.367, "b": 4.179, "c": 9.494, "beta": 94.15}, "sites": [["In", "2e", 0.1745, 0.25, 0.4026], ["V", "2e", 0.4158, 0.25, 0.871], ["Te", "2e", 0.0699, 0.25, 0.6886], ["Te", "2e", 0.5239, 0.25, 0.3199], ["Te", "2e", 0.7474, 0.25, 0.9879]], "relaxed_in": "r²SCAN+rVV10", "starting_structure": "a calculated one from the Alexandria database"}, "ground_state": {"method": "r²SCAN+rVV10", "program": "our DFT code", "energy_above_hull_meV_per_atom": 55, "magnetic_order": "antiferromagnetic"}, "run_times": {"this_property": ["Our DFT code, r²SCAN+rVV10 single point with Bader charges (20 atoms, 160 k-points, spin-polarised): 90 s on 16 vCPUs (AMD EPYC)."]}}